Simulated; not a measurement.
{"formula": "Ba3SbAs", "space_group": "P2_1/c", "property": "refractive index and optical absorption", "method": {"name": "r²SCAN+rVV10 by independent particles, moved to HSE06's gap, without excitons, local fields, phonons or spin–orbit coupling", "program": "dft", "known_error": "In our tests on 54 crystals with direct gaps over 1.2 eV, it missed the refractive index measured below the gap by 3% on average, while Abbe numbers were about a quarter too high, and absorption near the edge was often only half the measured."}, "notes": ["If p, d or f levels of Sb form a band edge, spin–orbit coupling mixes them, which can brighten a weak or forbidden transition, though not one that parity forbids.", "The onsets share the error of HSE06's gap. In our tests on 150 semiconductors to which it gave 1 to 4 eV, HSE06 missed the measured gap by 0.3 eV on average, and was up to about 1 eV too narrow in ionic ones.", "The remaining notes are on the crystal's structure and ground state.", "Without spin–orbit coupling, a narrow gap in r²SCAN+rVV10 of a compound of Sb, Te, Hg or Tl can be too wide as well as too narrow."], "caution": "Some of these results are doubtful; see the notes after them.", "structure": {"cell": {"a": 9.745, "b": 9.064, "c": 9.367, "beta": 99.86}, "sites": [["Ba", "4e", 0.0514, 0.0044, 0.2218], ["Ba", "4e", 0.2666, 0.1125, 0.5823], ["Ba", "4e", 0.3735, 0.7071, 0.4804], ["Sb", "4e", 0.4091, 0.0651, 0.2639], ["As", "4e", 0.0625, 0.7168, 0.0168]], "relaxed_in": "r²SCAN+rVV10", "starting_structure": "a calculated one from the Alexandria database"}, "values": {"refractive_index_at_long_wavelengths": 2.99, "electronic_permittivity": 8.92, "refractive_index_at_589_nm": 3.54, "refractive_index_at_589_nm_by_polarisation": {"at 12° from c": 3.47, "along b": 3.47, "at 21° from a": 3.68}, "birefringence_at_long_wavelengths": 0.162, "birefringence_at_589_nm": 0.209, "abbe_number": null, "onset_of_direct_absorption_at_1_per_μm_eV": 1.31, "onset_above_band_gap_eV": 0.13, "onset_of_direct_absorption_at_10_per_μm_eV": 1.77, "direct_absorption_at_589_nm_per_μm": 29, "efficiency_of_an_ideal_solar_cell_0.5_μm_thick_by_direct_absorption_percent": 28.9}, "ground_state": {"method": "r²SCAN+rVV10", "program": "dft", "energy_above_hull_meV_per_atom": 28, "magnetic_order": "none"}, "notes_on_the_results": {"notes": ["Every transition is moved up by 0.25 eV, which makes the least direct gap 1.20 eV, as in HSE06. The band gap in HSE06 is 1.17 eV, and without phonons nothing is absorbed between the two.", "The transition across r²SCAN+rVV10's least direct gap, at Γ, is weak: its Kane energy 2|p|²/m is 0.18 eV, as a mean over polarisations. The first transition at that point whose mean Kane energy is 1 eV or more lies 0.49 eV higher.", "The polarisations' onsets lie close together: their spread, from where one reaches 1 per μm to where all do, is 0.05 eV.", "Up to 8 eV, the mean ε₂, smoothed, has a peak of 9.4 at 2.2 eV.", "Light of 589 nm lies above the direct gap, so the index there is the real part of a complex one, which we haven't tested and which can change fast with the wavelength. The mean index doesn't rise from 656 nm to 486, where it is 3.93 and 3.05, so it has no Abbe number.", "Sunlight (AM1.5G) offers 41.4 mA/cm² above the band gap of 1.17 eV, of which a film 500 nm thick on a mirror, with no reflection at its front, absorbs 35.9. With only the radiative loss of a perfect absorber with that gap, a film's efficiency would be 28.9%.", "Spin–orbit coupling, which is left out, narrows the least direct gap by 0.06 eV, and may move the onsets by as much."]}, "run_times": {"this_property": ["HSE06 single point with band energies (20 atoms, 12 k-points, bands at 9 k-points): 49 s on 32 vCPUs (AMD EPYC).", "r²SCAN+rVV10 single point with independent-particle optics, 2 runs (20 atoms, 40 k-points): 49 s (1 k-point for the optics, 96 empty bands) and 30 min (195 empty bands) on 16 vCPUs (AMD EPYC).", "Together these used 8.7 vCPU-hours."]}}